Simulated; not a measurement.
{"formula": "Ca2Pd4Ge3Sb", "space_group": "P-4m2", "property": "relaxed structure and formation energy", "method": {"name": "r²SCAN", "program": "dft", "known_error": "On alloys and other crystals with few anions or none in our tests, it missed measured formation enthalpies by 0.05 eV per atom and volumes by 1.5% on average. Its competing phases and elements may have used any of our builds. Put on one zero, their energies agreed within 0.13 meV per atom in nine of ten, but about one magnetic run in fifty ended in another state."}, "notes": ["A learned potential took the relaxation's first steps, and DFT finished it. No distortion of lower symmetry was looked for, except any that an order of spins or orbitals brings, so the crystal may be unstable against one.", "The values with spin–orbit coupling rest on a further run, with no atom moved. All the others leave it out.", "The hull is built from a list of measured and predicted phases of these elements, in the same method. Most of those were relaxed by a learned potential and then loosely by DFT, which in a few left the potential's cell as it was.", "In our tests the cohesive energies of 22 transition metals missed by 0.4 eV per atom on average, and a compound carries its elements' errors in proportion.", "The states at the Fermi level are averaged over about 0.1 eV.", "A label such as Pd1 counts that element's sites, in the structure's order.", "Our list of phases has no other structure of this formula, so none was compared."], "values": {"formation_energy_eV_per_atom": -0.693, "energy_above_hull_meV_per_atom": 59, "cohesive_energy_eV_per_atom": 4.17, "band_gap_eV": 0.0, "states_at_fermi_level_per_eV_per_atom": 0.44, "unenhanced_sommerfeld_coefficient_mJ_per_K2_per_mol_of_atoms": 1.03, "density_g_per_cm3": 7.09, "volume_Å3_per_atom": 19.79, "magnetic_order": "none", "formation_energy_with_spin_orbit_eV_per_atom": -0.69, "band_gap_with_spin_orbit_eV": 0.0, "states_at_fermi_level_with_spin_orbit_per_eV_per_atom": 0.44, "dimensions_of_bonding": 3, "is_polar": false, "nearest_neighbours_Å": {"Pd–Ge": 2.45, "Pd–Sb": 2.65, "Ca–Pd": 3.31}, "neighbours": {"Ca": "8 Pd (4 at 3.31 and 4 at 3.32 Å), 6 Ge (4 at 3.34 and 2 at 3.46 Å) and 2 Sb at 3.46 Å [1 more Ge at 3.73 Å]", "Pd1 and Pd2": "4 Ge at 2.51 Å, 4 Pd at 3.09 Å and 4 Ca at 3.32 Å", "Pd3": "3 Ge (1 at 2.45 and 2 at 2.65 Å), 2 Sb at 2.65 Å and 4 Ca at 3.31 Å", "Ge1": "4 Pd at 2.65 Å, 4 Sb at 3.09 Å and 4 Ca at 3.46 Å [distorted cuboctahedron]", "Ge2": "5 Pd (1 at 2.45 and 4 at 2.51 Å) and 4 Ca at 3.34 Å [1 more Ca at 3.73 Å]", "Sb": "4 Pd at 2.65 Å, 4 Ge at 3.09 Å and 4 Ca at 3.46 Å [distorted cuboctahedron]"}, "shortest_distances_of_other_pairs_Å": {"Ge–Ge": 3.95}, "lowest_mixture_of_other_formulas": [{"formula": "CaPd2Ge2", "space_group": "I4/mmm", "share_of_atoms": 0.5, "formation_energy_eV_per_atom": -0.729, "structure_is_from": "the Materials Project"}, {"formula": "CaPdSb", "space_group": "Pnma", "share_of_atoms": 0.3, "formation_energy_eV_per_atom": -1.014, "structure_is_from": "the Materials Project"}, {"formula": "PdGe", "space_group": "Pnma", "share_of_atoms": 0.2, "formation_energy_eV_per_atom": -0.418, "structure_is_from": "the Materials Project"}], "energy_above_that_mixture_meV_per_atom": 59}, "structure": {"cell": {"a": 4.37, "c": 10.364}, "sites": [["Ca", "2g", 0, 0.5, 0.2409], ["Pd", "1a", 0, 0, 0], ["Pd", "1b", 0.5, 0.5, 0], ["Pd", "2g", 0, 0.5, 0.645], ["Ge", "1c", 0.5, 0.5, 0.5], ["Ge", "2g", 0, 0.5, 0.8811], ["Sb", "1d", 0, 0, 0.5]], "relaxed_in": "r²SCAN", "before_relaxation": {"source": "a calculated one from the Alexandria database", "space_group": "P-4m2", "cell": {"a": 4.386, "c": 10.531}, "sites": [["Ca", "2g", 0, 0.5, 0.2403], ["Pd", "1a", 0, 0, 0], ["Pd", "1b", 0.5, 0.5, 0], ["Pd", "2g", 0, 0.5, 0.6462], ["Ge", "1c", 0.5, 0.5, 0.5], ["Ge", "2g", 0, 0.5, 0.8802], ["Sb", "1d", 0, 0, 0.5]]}}, "notes_on_the_results": {"notes": ["The formation energy is relative to fcc Ca, fcc Pd (ferromagnetic in r²SCAN, unlike the real metal; the moments lower that metal by about 10 meV per Pd atom), diamond Ge and rhombohedral Sb.", "No lower state came from starting with parallel spins."]}, "run_times": {"relaxation_and_ground_state": ["The learned potential PET-MAD, first guess at the structure, which DFT may not use (10 atoms): 14 s on 4 vCPUs (AMD EPYC).", "r²SCAN single point, 5 runs (10 atoms): from 13 s (192 k-points, light settings) to 29 s (432 k-points) on 4 vCPUs (AMD EPYC), summing to 1.8 min.", "r²SCAN relaxation (10 atoms, 196 k-points, 5 steps): 14 s on 16 vCPUs (AMD EPYC).", "r²SCAN single point with band energies (10 atoms, 256 k-points, bands at 115 k-points): 18 s on 16 vCPUs (AMD EPYC).", "r²SCAN single point with density of states (10 atoms, 147 k-points, 1,176-point k-mesh for the density of states): 15 s on 16 vCPUs (AMD EPYC).", "r²SCAN+SOC single point with density of states (10 atoms, 147 k-points, 1,176-point k-mesh for the density of states): 64 s on 16 vCPUs (AMD EPYC).", "Together these used 38 vCPU-minutes."]}}